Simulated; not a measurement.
{"formula": "CaAl2", "space_group": "Imma", "property": "Bader charges", "method": {"name": "r²SCAN, with Bader's analysis of the density", "program": "our DFT code", "known_error": "In our tests on over 100 crystals, our DFT code's and VASP's mean charges of an element differed by 0.01 e in the median, and by about 0.3 e at most, in perchlorates, where our DFT code's match a calculation with all the electrons."}, "notes": ["A Bader charge is not an oxidation state: in a salt it's usually smaller, and in an alloy it also counts how the atoms share the space.", "Our own script averages the atoms' charges, and gives any maximum of the density on a bond between two like atoms of a non-metal or metalloid to those atoms.", "Electrons between the atoms, as in an electride, count as an atom's unless the density has a maximum there."], "structure": {"cell": {"a": 4.626, "b": 7.455, "c": 7.868}, "sites": [["Ca", "4e", 0, 0.25, 0.0444], ["Al", "8h", 0, 0.0598, 0.6618]], "relaxed_in": "r²SCAN", "starting_structure": "a calculated one from the Alexandria database"}, "values": {"mean_charges_e": {"Ca": 1.31, "Al": -0.66}, "mean_basin_volumes_Å3": {"Ca": 14.9, "Al": 26.5}}, "ground_state": {"method": "r²SCAN", "program": "our DFT code", "energy_above_hull_meV_per_atom": 32, "magnetic_order": "none"}, "notes_on_the_results": {"notes": ["The remaining notes are on the crystal's structure and ground state.", "The crystal lies 32 meV per atom above another structure of this formula, a measured one (COD 1010450) in space group Fd-3m."]}, "run_times": {"this_property": ["Our DFT code, r²SCAN single point with Bader charges (6 atoms, 720 k-points): 18 s on 4 vCPUs (Intel Xeon)."]}}